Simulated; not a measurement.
{"formula": "CaBi15Ti12O48", "space_group": "P1", "property": "refractive index and optical absorption", "method": {"name": "r²SCAN by independent particles, moved to HSE06's gap, without excitons, local fields, phonons or spin–orbit coupling", "program": "dft", "known_error": "We have no test on magnets, and in our tests on 54 other crystals with direct gaps over 1.2 eV, it missed the refractive index measured below the gap by 3% on average."}, "notes": ["The onsets share the error of HSE06's gap. We have no test on such magnets, and in our tests on 44 magnetic insulators of 3d metals HSE06 missed the measured gap by 0.7 eV on average.", "Coordinates of k are in the reciprocal axes of the conventional cell.", "The remaining notes are on the crystal's structure and ground state.", "r²SCAN can choose the wrong magnetic order, or give one to a crystal that really has none."], "caution": "Some of these results are doubtful; see the notes after them.", "structure": {"cell": {"a": 5.425, "b": 10.762, "c": 16.872, "alpha": 90.03, "beta": 80.9, "gamma": 90.23}, "sites": [["Ca", "1a", 0.0038, 0.0023, 0.0028], ["Bi", "1a", 0.1137, 0.4984, 0.7382], ["Bi", "1a", 0.125, 1.0024, 0.7324], ["Bi", "1a", 0.2386, 0.0103, 0.4483], ["Bi", "1a", 0.2385, 0.5104, 0.4466], ["Bi", "1a", 0.3193, 0.2575, 0.294], ["Bi", "1a", 0.3209, 0.7605, 0.2919], ["Bi", "1a", 0.4723, 0.2412, 0.0035], ["Bi", "1a", 0.481, 0.7456, 0.0048], ["Bi", "1a", 0.613, 0.2469, 0.7392], ["Bi", "1a", 0.622, 0.7451, 0.7367], ["Bi", "1a", 0.7356, 0.238, 0.4483], ["Bi", "1a", 0.7407, 0.7381, 0.4461], ["Bi", "1a", 0.8205, 0.4887, 0.2937], ["Bi", "1a", 0.8223, 0.9905, 0.2934], ["Bi", "1a", 0.9742, 0.5011, 0.0039], ["Ti", "1a", 0.0897, 0.7549, 0.8675], ["Ti", "1a", 0.0902, 0.2499, 0.864], ["Ti", "1a", 0.224, 0.2547, 0.6119], ["Ti", "1a", 0.2294, 0.7481, 0.6102], ["Ti", "1a", 0.4571, 0.4956, 0.1259], ["Ti", "1a", 0.4654, 0.9974, 0.1234], ["Ti", "1a", 0.5907, 0.4961, 0.8634], ["Ti", "1a", 0.5991, 0.9933, 0.8682], ["Ti", "1a", 0.7223, 0.4973, 0.6113], ["Ti", "1a", 0.7317, 0.9934, 0.6115], ["Ti", "1a", 0.9524, 0.2465, 0.1269], ["Ti", "1a", 0.9585, 0.755, 0.1229], ["O", "1a", 0.0358, 0.3988, 0.615], ["O", "1a", 0.0509, 0.9011, 0.6152], ["O", "1a", 0.0527, 0.1278, 0.3694], ["O", "1a", 0.0527, 0.628, 0.3677], ["O", "1a", 0.0514, 0.3781, 0.3686], ["O", "1a", 0.0529, 0.8784, 0.3678], ["O", "1a", 0.076, 0.7148, 0.9785], ["O", "1a", 0.0869, 0.2144, 0.9739], ["O", "1a", 0.1975, 0.7965, 0.7476], ["O", "1a", 0.1985, 0.2859, 0.7442], ["O", "1a", 0.2251, 0.8807, 0.0844], ["O", "1a", 0.2233, 0.3801, 0.0909], ["O", "1a", 0.2481, 0.1366, 0.1085], ["O", "1a", 0.263, 0.639, 0.109], ["O", "1a", 0.2854, 0.7184, 0.5055], ["O", "1a", 0.2878, 0.2156, 0.5074], ["O", "1a", 0.3491, 0.6047, 0.8423], ["O", "1a", 0.3464, 0.0973, 0.8319], ["O", "1a", 0.4128, 0.8476, 0.8766], ["O", "1a", 0.4195, 0.344, 0.8722], ["O", "1a", 0.41, 0.9723, 0.2273], ["O", "1a", 0.4106, 0.4745, 0.2296], ["O", "1a", 0.4456, 0.6084, 0.6461], ["O", "1a", 0.4462, 0.1012, 0.649], ["O", "1a", 0.5382, 0.3462, 0.6155], ["O", "1a", 0.5459, 0.8459, 0.6168], ["O", "1a", 0.5525, 0.1196, 0.3689], ["O", "1a", 0.5506, 0.3694, 0.3692], ["O", "1a", 0.554, 0.6193, 0.3679], ["O", "1a", 0.5329, 0.034, 0.9759], ["O", "1a", 0.5537, 0.8694, 0.3677], ["O", "1a", 0.5784, 0.5262, 0.9765], ["O", "1a", 0.699, 0.4627, 0.7452], ["O", "1a", 0.7198, 0.9567, 0.746], ["O", "1a", 0.7198, 0.8661, 0.0887], ["O", "1a", 0.7276, 0.3685, 0.0908], ["O", "1a", 0.7435, 0.1133, 0.109], ["O", "1a", 0.7617, 0.6094, 0.1073], ["O", "1a", 0.7832, 0.5303, 0.5067], ["O", "1a", 0.7867, 0.0299, 0.5073], ["O", "1a", 0.8435, 0.1402, 0.8428], ["O", "1a", 0.8534, 0.6425, 0.8416], ["O", "1a", 0.9062, 0.8986, 0.8851], ["O", "1a", 0.9155, 0.3966, 0.874], ["O", "1a", 0.9081, 0.2689, 0.2308], ["O", "1a", 0.9164, 0.7768, 0.2268], ["O", "1a", 0.9487, 0.6412, 0.6461], ["O", "1a", 0.9521, 0.137, 0.648]], "relaxed_in": "r²SCAN", "starting_structure": "a guess, made by putting other elements into another crystal's structure, and relaxing or resizing it with learned potentials"}, "values": {"refractive_index_at_long_wavelengths": 2.5, "electronic_permittivity": 6.24, "refractive_index_at_589_nm": 2.6, "refractive_index_at_589_nm_by_polarisation": {"at 42° from c": 2.55, "at 37° from b": 2.61, "at 26° from a": 2.64}, "birefringence_at_long_wavelengths": 0.104, "birefringence_at_589_nm": 0.093, "abbe_number": null, "onset_of_direct_absorption_at_1_per_μm_eV": 1.02, "onset_above_band_gap_eV": 0.14, "onset_of_direct_absorption_at_10_per_μm_eV": 4.13, "direct_absorption_at_589_nm_per_μm": 3.6, "efficiency_of_an_ideal_solar_cell_0.5_μm_thick_by_direct_absorption_percent": 20.9}, "ground_state": {"method": "r²SCAN", "program": "dft", "energy_above_hull_meV_per_atom": 9, "magnetic_order": "ferromagnetic", "kind_of_order_is_decided_in_this_method": false}, "notes_on_the_results": {"notes": ["Every transition is moved up by 0.61 eV, which makes the least direct gap 0.94 eV, as in HSE06. The band gap in HSE06 is 0.88 eV, and without phonons nothing is absorbed between the two. The calculated cell is nearly 2 copies of a smaller one, whose bands it folds together, so the least direct gap here may be an indirect gap of that smaller cell.", "The transition across r²SCAN's least direct gap, at the zone-boundary point k = (0, 0.5, 0) in this cell's folded zone, is forbidden or nearly so: its Kane energy 2|p|²/m is under 0.01 eV. No transition at that point up to 3.0 eV higher has a mean Kane energy of 1 eV.", "Some polarisation reaches 1 per μm at 0.99 eV, and each has done so by 1.33 eV. But they don't all reach it at once until 2.01 eV.", "Up to 8 eV, the mean ε₂, smoothed by 0.1 eV, has peaks of 0.86 at 1.2 eV, 0.86 at 2.3 eV, 8.3 at 5.6 eV and 8.6 at 7.3 eV.", "Light of 589 nm lies above the direct gap, so the index there is the real part of a complex one, which we haven't tested and which can change fast with the wavelength. The mean index doesn't rise from 656 nm to 486, where it is 2.56 and 2.52, so it has no Abbe number.", "Sunlight (AM1.5G) offers 52.1 mA/cm² above the band gap of 0.88 eV, of which a film 500 nm thick on a mirror, with no reflection at its front, absorbs 38.5 by direct transitions. With only the radiative loss of a perfect absorber with that gap, a film's efficiency would be 20.9%. That is as uncertain as the absorption near the edge.", "The shift exceeds the gap that it corrects, so the strength of the absorption near the edge is uncertain. Where that absorption is strong, the index is uncertain too, even at long wavelengths. In a magnet one shift for all transitions is crude, and those within an ion's own shell, which colour many such crystals, are missing. If p, d or f levels of Bi form a band edge, spin–orbit coupling mixes them, which can brighten a weak or forbidden transition, though not one that parity forbids, and can shrink the spread between polarisations.", "The remaining notes are on the crystal's structure and ground state.", "The magnetic order is undecided, since the lowest states are too close to rank with confidence.", "The gap depends on the order: in r²SCAN and on the same k-points, another state, with opposed spins and no net moment, has a gap that is 0.05 eV wider.", "The ground state's band edges weren't searched for again with spin–orbit coupling, so its gap with that may be too wide.", "In r²SCAN, a gap as narrow as this crystal's is often half the real one, or less."]}, "run_times": {"this_property": ["HSE06 single point with band energies, 2 runs (76 atoms, 6 k-points, spin-polarised): 5.9 min (bands at 3 k-points) and 11 min (bands at 8 k-points) on 32 vCPUs (Intel Xeon).", "PBEsol+U single point (76 atoms, 4 k-points, spin-polarised): 25 s on 16 vCPUs (Intel Xeon).", "HSE06 single point (76 atoms, 6 k-points, spin-polarised): 3.4 min on 32 vCPUs (Intel Xeon).", "r²SCAN single point with independent-particle optics (76 atoms, 42 k-points, 612 bands, k·p interpolation between the k-points, spin-polarised): 12 min on 16 vCPUs (AMD EPYC).", "r²SCAN single point with independent-particle optics (76 atoms, 42 k-points, 1 k-point for the optics, 151 empty bands, spin-polarised): 21 min on 16 vCPUs (Intel Xeon).", "Together these used 20 vCPU-hours."]}}